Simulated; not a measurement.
{"formula": "Hf3Pt12In", "space_group": "P4/mmm", "property": "relaxed structure and formation energy", "method": {"name": "r²SCAN", "program": "our DFT code", "known_error": "On alloys and other crystals with few anions or none in our tests, it missed measured formation enthalpies by 0.05 eV per atom and volumes by 1.5% on average. Its competing phases and elements may have used any of our builds. Put on one zero, their energies agreed within 0.13 meV per atom in nine of ten, but about one magnetic run in fifty ended in another state."}, "notes": ["A learned potential took the relaxation's first steps, and DFT finished it. No distortion of lower symmetry was looked for, except any that an order of spins or orbitals brings, so the crystal may be unstable against one.", "The values with spin–orbit coupling rest on a further run, with no atom moved. All the others leave it out. In our tests on six compounds, our DFT code and VASP differed by 0.01 eV per atom on average in the coupling's effect on the formation energy.", "The hull is built from a list of measured and predicted phases of these elements, in the same method. Most of those were relaxed by a learned potential and then loosely by DFT, which in a few left the potential's cell as it was.", "In our tests the cohesive energies of 22 transition metals missed by 0.4 eV per atom on average, and a compound carries its elements' errors in proportion.", "The states at the Fermi level are averaged over about 0.1 eV.", "A label such as Hf1 counts that element's sites, in the structure's order.", "The formation energy is relative to hcp Hf, fcc Pt and tetragonal In.", "Our list of phases has no other structure of this formula, so none was compared."], "values": {"formation_energy_eV_per_atom": -0.998, "energy_above_hull_meV_per_atom": 0, "cohesive_energy_eV_per_atom": 6.6, "band_gap_eV": 0.0, "states_at_fermi_level_per_eV_per_atom": 0.29, "unenhanced_sommerfeld_coefficient_mJ_per_K2_per_mol_of_atoms": 0.69, "density_g_per_cm3": 19.28, "volume_Å3_per_atom": 16.1, "magnetic_order": "none", "formation_energy_with_spin_orbit_eV_per_atom": -0.967, "band_gap_with_spin_orbit_eV": 0.0, "states_at_fermi_level_with_spin_orbit_per_eV_per_atom": 0.3, "dimensions_of_bonding": 3, "is_polar": false, "nearest_neighbours_Å": {"Hf–Pt": 2.77, "Pt–Pt": 2.81, "Pt–In": 2.84}, "neighbours": {"Hf1 and Hf2": "12 Pt at 2.77 to 2.86 Å [cuboctahedron]", "Pt1, Pt3 and Pt4": "8 Pt at 2.81 to 2.84 Å and 4 Hf at 2.82 to 2.86 Å [cuboctahedron]", "Pt2": "4 In at 2.84 Å and 8 Pt at 2.88 Å [cuboctahedron]", "Pt5": "2 Hf at 2.77 Å, 8 Pt (2 at 2.81, 4 at 2.84 and 2 at 2.88 Å) and 2 In at 2.88 Å [cuboctahedron]", "In": "12 Pt (4 at 2.84 and 8 at 2.88 Å) [cuboctahedron]"}, "shortest_distances_of_other_pairs_Å": {"Hf–In": 3.98}, "lowest_mixture_of_other_formulas": [{"formula": "Hf2Pt9In", "space_group": "P4/mmm", "share_of_atoms": 0.75, "formation_energy_eV_per_atom": -0.945, "structure_is_from": "Alexandria"}, {"formula": "HfPt3", "space_group": "P6_3/mmc", "share_of_atoms": 0.25, "formation_energy_eV_per_atom": -1.15, "structure_is_from": "the Materials Project"}], "energy_above_that_mixture_meV_per_atom": -2}, "structure": {"cell": {"a": 4.01, "c": 16.026}, "sites": [["Hf", "1a", 0, 0, 0], ["Hf", "2g", 0, 0, 0.2517], ["Pt", "1c", 0.5, 0.5, 0], ["Pt", "1d", 0.5, 0.5, 0.5], ["Pt", "2h", 0.5, 0.5, 0.2482], ["Pt", "4i", 0, 0.5, 0.1241], ["Pt", "4i", 0, 0.5, 0.3713], ["In", "1b", 0, 0, 0.5]], "relaxed_in": "r²SCAN", "before_relaxation": {"source": "a calculated one from the Alexandria database", "space_group": "P4/mmm", "cell": {"a": 4.033, "c": 16.161}, "sites": [["Hf", "1a", 0, 0, 0], ["Hf", "2g", 0, 0, 0.2521], ["Pt", "1c", 0.5, 0.5, 0], ["Pt", "1d", 0.5, 0.5, 0.5], ["Pt", "2h", 0.5, 0.5, 0.2482], ["Pt", "4i", 0, 0.5, 0.1241], ["Pt", "4i", 0, 0.5, 0.371], ["In", "1b", 0, 0, 0.5]]}}, "notes_on_the_results": {"notes": ["The relaxed crystal is itself among the listed phases, one from Alexandria.", "No lower state came from starting with parallel spins."]}, "run_times": {"relaxation_and_ground_state": ["The learned potential PET-MAD, first guess at the structure, which DFT may not use (16 atoms): 12 s on 4 vCPUs (AMD EPYC).", "Our DFT code, r²SCAN single point, 4 runs (16 atoms): from 13 s (32 k-points, spin-polarised) to 26 s (144 k-points, spin-polarised, light settings) on 4 vCPUs (AMD EPYC), summing to 77 s.", "Our DFT code, r²SCAN single point (16 atoms, 864 k-points): 20 s on 16 vCPUs (AMD EPYC).", "Our DFT code, r²SCAN relaxation (16 atoms, 243 k-points, 4 steps): 12 s on 16 vCPUs (AMD EPYC).", "Our DFT code, r²SCAN single point with band energies (16 atoms, 196 k-points, bands at 103 k-points): 23 s on 16 vCPUs (Intel Xeon).", "Our DFT code, r²SCAN single point with density of states (16 atoms, 98 k-points, 784-point k-mesh for the density of states): 14 s on 16 vCPUs (AMD EPYC).", "Our DFT code, r²SCAN+SOC single point with density of states (16 atoms, 98 k-points, 784-point k-mesh for the density of states): 47 s on 16 vCPUs (AMD EPYC).", "Together these used 37 vCPU-minutes."]}}